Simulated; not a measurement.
{"formula": "ZnTe", "space_group": "F-43m", "property": "a dopant's or impurity's charge states, levels and formation energy", "of": {"defect": "Cl on Te's site"}, "series": ["Guests on Te's site in ZnTe (F-43m)", "Cl on Te's site in different crystals"], "results": {"r²SCAN+rVV10": {"method": {"name": "r²SCAN+rVV10 supercell at one k-point, searched from several starting structures in PBEsol, corrected for its size, and set against HSE06's band edges, with the energies of the states that are stable or nearly so from a larger supercell of 128 atoms", "program": "VASP 6.6.1 for the supercells and the alignment of the band edges, and our DFT code for the host's permittivities, gap in HSE06 and competing phases, with our own scripts for the search, the relaxations and the size correction", "known_error": "As it's run here, 16 levels of single donors were 0.12 eV from measured ones on average, or 39% of their mean depth. It gave no value for 4 more, which may be the harder ones. The tests of the method as it's run here weren't blind: the calculation, and our rules for which values count, were refined after results on those cases had been seen, though nothing was fitted to them. With earlier builds and no larger supercell, a blind test missed our pass mark on 20 donors, whose depths were 0.15 eV from measured ones on average (75% of the mean depth). Formation energies were checked only for 8 interstitial 3d metals in Si, and were 0.43 eV (16%) from measured ones on average, and mostly too low.", "formation_energies": "They are VASP's, all lowered by 0.05 eV, which is our DFT code's difference from it on single points at a charge of +1, each with its own elements. That is because VASP's PAW files here are lighter."}, "values": {"host_band_gap_in_HSE06_eV": 2.32, "stable_charges": [1, -1], "further_charges_may_be_stable": true, "transition_levels": [{"charges": "+1/-1", "above_valence_band_eV": null, "below_conduction_band_eV": null}], "formation_energy_with_fermi_level_at_valence_band_top_eV": {"+1": -0.09, "0": 2.08, "-1": 3.25}, "formation_energy_with_fermi_level_in_mid_gap_eV": 1.07, "growth_for_these_energies": {"favours_the_defect": "most", "chemical_potentials_from_elements_at_0_K_eV": {"Cl": -2.13, "Te": -1.07}, "in_equilibrium_with": ["elemental Zn", "solid ZnCl₂ from the Materials Project"]}, "capture_of_a_carrier": {"charge_before": -1, "captures": "hole", "zero_phonon_line_eV": 1.17, "relaxation_energy_eV": 0.38, "mean_phonon_energy_meV": null, "huang_rhys_factor": null, "classical_barrier_to_nonradiative_capture_eV": null, "emission_peak_if_radiative_eV": 0.8, "emission_width_at_300_K_eV": null}}, "bader_charges": {"method": "Bader's partition of r²SCAN+rVV10's density in our DFT code, on VASP's structures and spins, in units of e. They are usually much smaller than formal charges.", "by_the_cell's_charge": {"+1": {"guest": -0.67, "atom_that_it_replaces": -0.6, "nearest_neighbours": [{"element": "Zn", "count": 3, "mean_charge": 0.71, "in_the_perfect_crystal": 0.6}]}, "−1": {"guest": -0.69, "atom_that_it_replaces": -0.6, "nearest_neighbours": [{"element": "Zn", "count": 3, "mean_charge": 0.58, "in_the_perfect_crystal": 0.6}]}}}, "second_code": {"method": "Our DFT code repeated the stable states in r²SCAN+rVV10 as single points on VASP's structures and spins, with its own PAW files and its own energies of the elements. It then searched each for a lower electronic state, with the spin free and the atoms held. The structures, the band edges, any change in a larger supercell and any hydrogen-like estimate are taken from the first calculation, so those aren't checked.", "formation_energy_from_the_elements_in_mid_gap": {"VASP_eV": 0.05, "dft_eV": 0.01}, "search_by_charge": {"+1": "It found no state more than 0.05 eV lower.", "−1": "It found no state more than 0.05 eV lower."}}}, "HSE06": {"method": {"name": "HSE06 supercell at one k-point, with the atoms relaxed from where r²SCAN+rVV10 left them after a search in PBEsol, and corrected for its size, with r²SCAN+rVV10's changes of energy in a larger supercell of 128 atoms", "program": "Our DFT code, after the semilocal runs in VASP 6.6.1, with our own scripts for the search, the relaxations and the size correction", "known_error": "As it's run here, 19 levels of single donors were 0.10 eV from measured ones on average, or 32% of their mean depth. It gave no value for 1 more, which may be the harder ones. The tests of the method as it's run here weren't blind: the calculation, and our rules for which values count, were refined after results on those cases had been seen, though nothing was fitted to them. With an earlier build of VASP, no larger supercell and the atoms held, a blind test missed our pass mark on 20 donors, whose depths were 0.13 eV from measured ones on average (59% of the mean depth)."}, "values": {"host_band_gap_eV": 2.32, "stable_charges": [1, -1], "transition_levels": [{"charges": "+1/-1", "above_valence_band_eV": 1.78, "below_conduction_band_eV": 0.55}]}}, "DD-RSH-CAM": {"method": {"name": "DD-RSH-CAM supercell at one k-point, with the atoms relaxed from where r²SCAN+rVV10 left them after a search in PBEsol, and corrected for its size, with r²SCAN+rVV10's changes of energy in a larger supercell of 128 atoms", "program": "Our DFT code, after the semilocal runs in VASP 6.6.1, with our own scripts for the search, the relaxations and the size correction", "known_error": "As it's run here, 20 levels of single donors were 0.15 eV from measured ones on average, or 50% of their mean depth, and mostly too deep. The tests of the method as it's run here weren't blind: the calculation, and our rules for which values count, were refined after results on those cases had been seen, though nothing was fitted to them. With an earlier build of VASP, no larger supercell and the atoms held, a blind test missed our pass mark on 17 donors, whose depths were 0.19 eV from measured ones on average (79% of the mean depth)."}, "values": {"host_band_gap_eV": 2.81, "stable_charges": [1, -1], "transition_levels": [{"charges": "+1/-1", "above_valence_band_eV": 2.01, "below_conduction_band_eV": 0.8}]}}}, "agreement": "The functionals r²SCAN+rVV10, HSE06 and DD-RSH-CAM agree that this defect can turn positive (a donor level) or negative (an acceptor level), and that it is stable at a charge of +1 and −1. A level counts here however deep it is, and needn't dope the crystal. Further charges may be stable in r²SCAN+rVV10. The one level that can be compared is (+1/−1): HSE06 and DD-RSH-CAM put it 77% and 72% of the way up their gaps, and differ by 5% of the gap. Levels that aren't settled in r²SCAN+rVV10 are left out of this comparison, and may differ more. These results aren't independent: the hybrids start from r²SCAN+rVV10's structures and spins, or from each other's, and try no other charge, and r²SCAN+rVV10 takes HSE06's band edges.", "formation_energy_from_the_elements_in_mid_gap": {"about": "The guest comes from its element at 0 K, and any atom that it replaces returns to its own, so no compound limits their chemical potentials. The Fermi level is in the middle of HSE06's gap, and each method has its own lowest charge there. The elements have r²SCAN's structures and magnetic orders in each method, but for weak moments and moves worth under 0.05 eV, and any change that r²SCAN found in a larger supercell is added in each. Unless it's noted otherwise, the r²SCAN and rev-vdW-DF2 values are VASP's, shifted by our DFT code's difference from it on single points in r²SCAN. The HSE06 value comes from the same code and supercells as its levels, with no dispersion forces. The rev-vdW-DF2 value comes from single points in VASP on r²SCAN's structures and spins, at each charge within 0.5 eV of the lowest in r²SCAN. HSE06's and rev-vdW-DF2's formation energies haven't been checked against measurements.", "r²SCAN+rVV10": {"program": "VASP, shifted towards our DFT code", "charge": 1, "energy_eV": 0.01}, "HSE06": {"program": "our DFT code", "charge": 1, "energy_eV": 0.15, "by_charge_with_fermi_level_at_valence_band_top_eV": {"+1": -1.01, "−1": 2.54}}, "rev-vdW-DF2": {"program": "VASP, shifted towards our DFT code", "charge": 1, "energy_eV": -0.1}, "agreement": {"on_the_sign": "too near zero to tell", "spread_eV": 0.25}}, "explaining_quantities": {"about": "These are for the first supercell, and the charges that came out stable, except those whose energy is only an estimate. Each functional relaxes from the last one's structure, and stops once it's predicted to gain under 8 meV more (16 in r²SCAN, after its first step), so distances may be a few hundredths of an Å off its own minimum, or still the last one's. One k-point can split bonds that should be equal, by as much as 6% for a soft centre in a narrow gap, and so a splitting of that size doesn't show a real distortion. A guest's move off its site may be false too. Orbitals are Kohn–Sham ones at the supercell's one k-point, which misses the band edges, and count from that functional's own valence-band top with no correction for the cell's charge, so they aren't transition levels. The nearest atoms needn't all be bonded.", "host_band_edges_on_r²SCAN+rVV10's_structure_with_the_mean_potentials_aligned": {"r²SCAN+rVV10": {"valence_band_top_eV": 0.0, "conduction_band_bottom_eV": 1.84}, "HSE06": {"valence_band_top_eV": -0.28, "conduction_band_bottom_eV": 2.05}}, "host_static_permittivity_in_r²SCAN_principal_values": [10.3, 10.3, 10.3], "r²SCAN+rVV10": {"moments_and_shares": "within VASP's atomic spheres", "nearest_atoms_of_the_replaced_atom_Å": {"Zn": [2.63, 2.63, 2.64, 2.64]}, "by_charge": {"+1": {"no_atom_moved_in_this_functional": true, "nearest_atoms_Å": {"Zn": [2.53, 2.61, 2.63, 3.42]}, "guest_off_its_site_Å": 0.28, "largest_move_of_a_host_atom_Å": 0.5, "the_cell's_moment_μB": 0, "highest_filled_orbital": {"eV": -0.17, "percent_on_the_guest": 0}, "lowest_empty_orbital": {"eV": 2.21, "percent_on_the_guest": 8}}, "-1": {"no_atom_moved_in_this_functional": true, "nearest_atoms_Å": {"Zn": [2.39, 2.39, 2.78, 3.23]}, "guest_off_its_site_Å": 0.82, "largest_move_of_a_host_atom_Å": 1.56, "the_cell's_moment_μB": 0, "highest_filled_orbital": {"eV": 0.56, "percent_on_the_guest": 7}, "lowest_empty_orbital": {"eV": 2.5, "percent_on_the_guest": 2}}}}, "HSE06": {"moments_and_shares": "Hirshfeld's and Voronoi's, in our DFT code", "nearest_atoms_of_the_replaced_atom_Å": {"Zn": [2.63, 2.63, 2.64, 2.64]}, "by_charge": {"+1": {"nearest_atoms_Å": {"Zn": [2.52, 2.59, 2.63, 3.37]}, "guest_off_its_site_Å": 0.25, "largest_move_of_a_host_atom_Å": 0.48, "the_cell's_moment_μB": 0, "highest_filled_orbital": {"eV": -0.21, "percent_on_the_guest": 0}, "lowest_empty_orbital": {"eV": 2.73, "percent_on_the_guest": 10}}, "-1": {"nearest_atoms_Å": {"Zn": [2.38, 2.39, 2.79, 3.26]}, "guest_off_its_site_Å": 0.85, "largest_move_of_a_host_atom_Å": 1.53, "the_cell's_moment_μB": 0, "highest_filled_orbital": {"eV": 0.62, "percent_on_the_guest": 6}, "lowest_empty_orbital": {"eV": 3.04, "percent_on_the_guest": 3}}}}, "DD-RSH-CAM": {"moments_and_shares": "Hirshfeld's and Voronoi's, in our DFT code", "nearest_atoms_of_the_replaced_atom_Å": {"Zn": [2.63, 2.63, 2.64, 2.64]}, "by_charge": {"+1": {"nearest_atoms_Å": {"Zn": [2.51, 2.57, 2.6, 3.29]}, "guest_off_its_site_Å": 0.22, "largest_move_of_a_host_atom_Å": 0.43, "the_cell's_moment_μB": 0, "highest_filled_orbital": {"eV": -0.21, "percent_on_the_guest": 0}, "lowest_empty_orbital": {"eV": 3.03, "percent_on_the_guest": 10}}, "-1": {"nearest_atoms_Å": {"Zn": [2.37, 2.37, 2.76, 3.24]}, "guest_off_its_site_Å": 0.86, "largest_move_of_a_host_atom_Å": 1.47, "the_cell's_moment_μB": 0, "highest_filled_orbital": {"eV": 0.81, "percent_on_the_guest": 7}, "lowest_empty_orbital": {"eV": 3.4, "percent_on_the_guest": 4}}}}}, "structure": {"host": {"relaxed_in": "r²SCAN+rVV10", "relaxed_by": "our DFT code", "cell": {"a": 6.081}, "sites": [["Zn", "4a", 0, 0, 0], ["Te", "4c", 0.25, 0.25, 0.25]], "starting_structure": "a measured one from the Crystallography Open Database"}, "defect_in_r²SCAN+rVV10": {"supercell_vectors_Å": [[9.122, 0.0, -9.122], [0.0, 9.122, -9.122], [9.122, 9.122, 0.0]], "the_16_nearest_atoms_from_the_guest_by_charge_Å": {"+1": [["Zn", -1.63, -1.36, -1.38], ["Zn", 1.43, -1.39, 1.68], ["Zn", 1.43, 1.7, -1.41], ["Zn", -1.95, 2.01, 1.97], ["Te", -0.11, -2.86, -2.88], ["Te", 2.9, -2.87, 0.12], ["Te", 2.9, 0.14, -2.88], ["Te", -3.16, -2.84, 0.17], ["Te", -3.16, 0.18, -2.86], ["Te", -0.15, -2.85, 3.18], ["Te", -0.16, 3.2, -2.87], ["Te", 2.89, 0.19, 3.19], ["Te", 2.88, 3.2, 0.17], ["Te", -3.21, 0.15, 3.23], ["Te", -3.22, 3.25, 0.12], ["Te", -0.1, 3.25, 3.24]], "-1": [["Zn", -1.67, -1.43, -0.93], ["Zn", 1.42, 1.68, -0.96], ["Zn", 0.27, -0.36, 2.74], ["Zn", -1.38, 1.34, 2.59], ["Te", 2.94, 0.04, -2.24], ["Te", -0.07, -2.99, -2.24], ["Te", -0.17, 3.19, -2.34], ["Te", -3.23, 0.12, -2.33], ["Te", 2.89, -2.9, 0.96], ["Te", -2.95, 2.93, 0.95], ["Zn", 1.39, -1.42, -3.78], ["Te", 2.84, 3.14, 0.74], ["Te", -3.15, -2.84, 0.78], ["Zn", -1.69, 1.65, -3.83], ["Te", 2.8, 0.09, 3.73], ["Zn", 4.39, -1.52, -0.62]]}}}, "notes": {"on all the methods": ["Charges from +1 to −1 were calculated, in a supercell of 54 atoms whose images lie 12.9 Å apart. There, at one mean-value k-point, away from Γ, VASP relaxed 40 defect structures with PBEsol, and then, with r²SCAN+rVV10, the best at each charge that the defect held. A relaxation stops, often at its first step in the second functional, once it is predicted to gain under 4 meV more in the first or 8 meV in the second (16 after its first step), and that gain is counted. One that runs out of steps may have up to 50 meV left. The size correction (after Kumagai and Oba) uses a static permittivity of 10.3. Of the structures in PBEsol, 20 began from random distortions, at charges of +1, 0 and −1. Where PBEsol left other forms near the best there, the lowest few were relaxed in r²SCAN+rVV10 too. Last, four in PBEsol began from the best structure of a nearby charge. That stage, with its finds carried to nearby charges, lowered the first supercell's own state by 0.08 eV at −1. Since the first supercell's size can decide between close structures, one more of them, at a charge of −1, was relaxed in r²SCAN+rVV10 in a larger one too. No clearly lower state came of that.", "Only the nearest neighbours are listed, so longer bonds may be left out.", "Every value leaves out spin–orbit coupling, which in r²SCAN+rVV10 narrows the host's gap by 0.27 eV (15%).", "The host was relaxed with its symmetry kept. On a coarser k-mesh that both codes took, VASP's gap with the supercell's PAW files differs from our DFT code's in HSE06 by −0.140 eV (−6.0%), and in DD-RSH-CAM by −0.109 eV (−3.9%). The conduction-band bottom is set by our DFT code's gap, so depths below it from VASP's cells would change by as much against VASP's own.", "DD-RSH-CAM's share of exact exchange comes from the electronic permittivity in r²SCAN, and wasn't made self-consistent. Fitted to the screening in the random-phase approximation on r²SCAN's bands, its inverse range is 1.19 Å⁻¹.", "The search can still miss a lower structure. In 91 settled defects of a random sample, twelve further random starting structures at each charge that they held lowered the least energy at some Fermi level by over 0.1 eV in 11, in r²SCAN's first supercell. The median of those falls was 0.4 eV (17% of the gap), and the largest 1.9 eV. Counting unstable charges too, 27 of 424 states fell by over 0.1 eV. This record's values include no such further random structures.", "At a charge of −1, the stage with random starts replaced the search's earlier state, for a gain of under 0.5 eV. That earlier state may not have gone on to any larger supercell or hybrid, where it could be the lower. ", "To scale any error here, 0.1 eV is 4.3% of this crystal's gap in HSE06. The tests and other runs of ours that the methods' notes cite mostly used earlier builds of the programs."], "on r²SCAN+rVV10": ["Aligned by the mean electrostatic potential, HSE06's valence-band top lies 0.28 eV below r²SCAN+rVV10's, and its conduction-band bottom 0.21 eV above r²SCAN+rVV10's, whose gap is 1.84 eV with the supercell's settings. Unless it is said below, a deep level stays put while those edges move, so its depth changes by that edge's shift.", "With r²SCAN+rVV10, VASP also relaxed the states that are stable or nearly so in a larger supercell, of 128 atoms whose images lie 17.2 Å apart, and corrected them likewise. That changed their energies by 0.00 eV at +1, +0.04 eV at 0, +0.07 eV at 0 with the electron trapped and +0.03 eV at −1. The results include those changes, while the structures and the relaxation that follows a capture are the first cell's. Any other charge takes the change of the nearest one that was repeated without a trapped carrier. Counting from the valence-band top, the first cell alone gave (+1/−1) at 1.66 eV. Not all of that is settled.", "It isn't clear whether one of its orbitals shifts with a band edge from r²SCAN to HSE06, which leaves its donor level and its acceptor level unsettled.", "At a charge of +1, it has 3 Zn at 2.53 to 2.63 Å, where Te had 4 Zn at 2.63 Å (of which 1 Zn is now 3.42 Å away), and lies 0.3 Å off the site. At a charge of −1, it has 3 Zn at 2.39 to 2.78 Å, where Te had 4 Zn at 2.63 Å (of which 1 Zn is now 3.23 Å away), and lies 0.8 Å off the site, and one Zn atom has moved 1.6 Å off its site.", "At a charge of −1 the defect can capture a hole from the valence-band top, which frees 1.17 eV. The atoms then rearrange, by 15.8 amu^½ Å in mass-weighted distance, and give 0.38 eV to phonons, so the emission peaks at 0.80 eV. Of that relaxation, 0.05 eV is the correction for the cell's size, mostly for the ions' polarisation beyond it. The motion and its forces are only those within the cell. An atom moves by 1.5 Å or more, even to the nearest copy of the final structure. Any error in HSE06's gap passes into these energies. So this capture's relaxation probably includes a step from one well to another, which one pair of parabolas doesn't describe, and no phonon energy, Huang–Rhys factor, barrier or width is given. This capture is at the level (0/−1), 1.17 eV above the valence-band top and 1.15 eV below the conduction-band bottom. That isn't among the levels above, since the state at a charge of 0 misses being stable by 0.50 eV where it comes nearest. In that state, with one unpaired electron and 48% of the atoms' spin on three Zn and one Cl, it has 4 Zn at 2.54 to 2.69 Å, where Te had 4 Zn at 2.63 Å. In our tests of an earlier version of this method in GaN, emission peaks were 0.15 to 0.9 eV too low, or 4 to 26% of its gap.", "These further numbers aren't settled. At a charge of 0 the search for a trapped electron found one that is bound by 0.24 eV, but only 20% of it lies on its leading atom. The distortion that traps the electron costs 0.26 eV, so that its light would peak at 1.83 eV.", "These numbers aren't settled, and are only for information. Counted from the valence-band top, the runs put the level (+1/−1) at 1.67 eV.", "Cl₂ is taken as no richer than at 1000 K and 1 bar, and all else is at 0 K. With the Fermi level less than 0.09 eV above the valence-band top its energy is below zero, so it would form until it had pushed the Fermi level back.", "The chemical potentials rest on energies at 0 K in r²SCAN+rVV10, by our DFT code, of the elements, the host and any competing phases, each relaxed within its symmetry and searched for lower magnetic states in small cells. Those phases were picked from lists of known and predicted crystals by earlier calculations and learned potentials' estimates, so one may have been missed. Unmeasured cells that seem to be only the host with a little of the guest weren't counted."], "on HSE06": ["Our DFT code then relaxed the perfect cell and four of the defect's structures in HSE06, on the same lattice but without dispersion forces. The perfect cell's atoms hardly moved. The valence-band top is the perfect cell's highest level, moved by HSE06's step from its k-point to the true top, and the gap of 2.3 eV is HSE06's by our DFT code.", "At each structure's end our DFT code searched for a lower electronic state, with the net spin free. The atoms were held in that search, so it can miss a state that is lower only once they have moved. For the states that count it found none more than 0.03 eV lower.", "With r²SCAN+rVV10, VASP also relaxed the states that are stable or nearly so in a larger supercell, of 128 atoms whose images lie 17.2 Å apart, and corrected them likewise. That changed their energies by 0.00 eV at +1, +0.04 eV at 0 and +0.03 eV at −1. HSE06 wasn't run in that cell, and its energies at those charges are given the same changes. Any other charge takes the change of the nearest one that was repeated without a trapped carrier. Where its own electron is spread and not trapped, that state takes the change of the one without it.", "As the Fermi level rises through the gap, the defect's charge goes from +1 to −1. (+1/−1) lies 1.78 eV above the valence-band top and 0.55 eV below the conduction-band bottom. It takes more than one electron at once (negative U), and there the charge 0 lies 0.52 eV higher.", "Counting from the valence-band top, the study from r²SCAN+rVV10's energies, in the same gap, has (+1/−1) at 1.67 eV. Not all of that study's levels are settled.", "At a charge of +1, it has 3 Zn at 2.52 to 2.63 Å, where Te had 4 Zn at 2.63 Å (of which 1 Zn is now 3.37 Å away), and lies 0.3 Å off the site. At a charge of −1, it has 3 Zn at 2.38 to 2.79 Å, where Te had 4 Zn at 2.63 Å (of which 1 Zn is now 3.26 Å away), and lies 0.9 Å off the site, and one Zn atom has moved 1.5 Å off its site.", "The defect's own relaxation in HSE06 gained 0.01 eV at +1, 0.00 eV at 0 and 0.01 eV at −1."], "on DD-RSH-CAM": ["Our DFT code then relaxed the perfect cell and four of the defect's structures in DD-RSH-CAM, on the same lattice but without dispersion forces. The perfect cell's atoms hardly moved. The valence-band top is the perfect cell's highest level, moved by DD-RSH-CAM's step from its k-point to the true top, and the gap of 2.8 eV is DD-RSH-CAM's by our DFT code. DD-RSH-CAM's share of exact exchange falls from 100% at short range to 13% at long range, which is the inverse of the crystal's electronic permittivity, and is half way between at 0.4 Å.", "At each structure's end our DFT code searched for a lower electronic state, with the net spin free. The atoms were held in that search, so it can miss a state that is lower only once they have moved. For the states that count it found none more than 0.03 eV lower.", "With r²SCAN+rVV10, VASP also relaxed the states that are stable or nearly so in a larger supercell, of 128 atoms whose images lie 17.2 Å apart, and corrected them likewise. That changed their energies by 0.00 eV at +1, +0.04 eV at 0 and +0.03 eV at −1. DD-RSH-CAM wasn't run in that cell, and its energies at those charges are given the same changes. Any other charge takes the change of the nearest one that was repeated without a trapped carrier. Where its own electron is spread and not trapped, that state takes the change of the one without it.", "As the Fermi level rises through the gap, the defect's charge goes from +1 to −1. (+1/−1) lies 2.01 eV above the valence-band top and 0.80 eV below the conduction-band bottom. It takes more than one electron at once (negative U), and there the charge 0 lies 0.46 eV higher.", "Counting from the valence-band top, the study from r²SCAN+rVV10's energies, in HSE06's gap of 2.3 eV, has (+1/−1) at 1.67 eV. That puts (+1/−1) 0.65 eV below HSE06's conduction-band bottom. Not all of that study's levels are settled.", "At a charge of +1, it has 3 Zn at 2.51 to 2.60 Å, where Te had 4 Zn at 2.63 Å (of which 1 Zn is now 3.29 Å away). At a charge of −1, it has 3 Zn at 2.37 to 2.76 Å, where Te had 4 Zn at 2.63 Å (of which 1 Zn is now 3.24 Å away), and lies 0.9 Å off the site, and one Zn atom has moved 1.5 Å off its site.", "The defect's own relaxation in DD-RSH-CAM gained 0.03 eV at +1, 0.01 eV at 0 and 0.04 eV at −1.", "The following capture's numbers are only for information, and aren't settled, since one of its two states isn't counted as stable. At a charge of −1 the defect can capture a hole from the valence-band top, which frees 1.55 eV. The atoms then move, by 14.8 amu^½ Å in mass-weighted distance, and give 0.52 eV to phonons, so the emission peaks at 1.03 eV. Of that relaxation, 0.05 eV is the correction for the cell's size, mostly for the ions' polarisation beyond it. The motion and its forces are only those within the cell. Any error in DD-RSH-CAM's gap passes into these energies. So this capture's relaxation may include a step from one well to another, which one pair of parabolas doesn't describe, and no phonon energy, Huang–Rhys factor, barrier or width is given. The two charges' structures weren't found in matching places and orientations, and copies that are alike in the crystal can differ in energy in this supercell at its one k-point. So the final state was relaxed again from its copy nearest the initial structure, and ended 0.06 eV higher. The relaxation above is to the state as first found, and is unsure by at least that difference, which is 11% of it. This capture is at the level (0/−1), 1.55 eV above the valence-band top and 1.26 eV below the conduction-band bottom. That isn't among the levels above, since the state at a charge of 0 misses being stable by 0.46 eV where it comes nearest. In that state, with one unpaired electron, it has 4 Zn at 2.47 to 2.83 Å, where Te had 4 Zn at 2.63 Å, and lies 0.4 Å off the site."]}, "run_times": ["HSE06 single point, with a search for lower states, in our DFT code (54 atoms): 14 s on one H200.", "HSE06 relaxation, with a search for lower states, in our DFT code (54 atoms): 11 s on one H100.", "HSE06 band edges of the host in our DFT code (2 atoms): 5 s on 16 vCPUs (AMD EPYC).", "HSE06 relaxation, with a search for lower states, in our DFT code, 4 runs (54 atoms): 306 to 658 s each on 8 vCPUs (AMD EPYC, Intel Xeon).", "DD-RSH-CAM single point, with a search for lower states, in our DFT code (54 atoms): 19 s on one H200.", "DD-RSH-CAM relaxation, with a search for lower states, in our DFT code (54 atoms): 18 s on one H200.", "DD-RSH-CAM band edges of the host in our DFT code (2 atoms): 7 s on 16 vCPUs (AMD EPYC).", "DD-RSH-CAM relaxation, with a search for lower states, in our DFT code, 5 runs (54 atoms): 458 to 1,725 s each on 8 vCPUs (AMD EPYC, Intel Xeon).", "DD-RSH-CAM single point, with a search for lower states, in our DFT code (54 atoms): 624 s on 8 vCPUs (Intel Xeon).", "HSE06 single point of a reference in our DFT code, 2 runs (2 to 3 atoms): 5 to 32 s each on 8 vCPUs (AMD EPYC).", "r²SCAN+rVV10 single point, with a search for lower states, in our DFT code, 3 runs (54 atoms): 56 to 99 s each on 8 vCPUs (AMD EPYC, Intel Xeon).", "r²SCAN+rVV10 single point of a reference in our DFT code, 2 runs (2 to 3 atoms): 5 to 9 s each on 8 vCPUs (Intel Xeon)."]}